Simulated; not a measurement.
{"formula": "Zn2SiO4", "space_group": "Pnma", "property": "spin–orbit splittings at the band edges", "method": {"name": "r²SCAN with spin–orbit coupling", "program": "dft", "known_error": "In our tests on 11 semiconductors with no atom heavier than tellurium, r²SCAN's split-off energies were typically 5% under the measured ones (in Carrier and Wei, arXiv:cond-mat/0403409), while its gaps are usually too narrow, and its spin splittings have had only one test against measurement (Sakano et al., arXiv:1205.3005)."}, "notes": ["The bands, and so the gap, were made self-consistent with spin–orbit coupling, with no atom moved.", "The crystal has an inversion, which with time reversal keeps every level twofold, so no band's spins are split.", "Coordinates of k are in the reciprocal axes of the conventional cell.", "The remaining notes are on the crystal's structure and ground state.", "A crystal with this formula and space group has been made, but this one began from another, predicted structure, and needn't have the same arrangement of atoms.", "The gap in r²SCAN is typically 20 to 30% too narrow, by our tests."], "caution": "The crystal's structure or ground state is in some doubt; see the notes after the results.", "values": {"r²SCAN_gap_without_the_coupling_eV": 3.43, "r²SCAN_gap_with_the_coupling_eV": 3.43, "valence_top_at": "zone-boundary point k = (0, 0.5, 0.5)", "conduction_bottom_at": "Γ", "valence_spin_splitting_meV": 0, "valence_spin_splitting_coefficient_α_eV_Å": 0, "conduction_spin_splitting_meV": 0, "conduction_spin_splitting_coefficient_α_eV_Å": 0}, "measured": ["Measured on Zn2SiO4 (willemite, R-3): band gap 5.4 eV."], "structure": {"cell": {"a": 10.255, "b": 6.011, "c": 4.787}, "sites": [["Zn", "4a", 0, 0, 0], ["Zn", "4c", 0.2199, 0.25, 0.4844], ["Si", "4c", 0.404, 0.25, 0.9265], ["O", "4c", 0.0518, 0.25, 0.7176], ["O", "4c", 0.4071, 0.25, 0.265], ["O", "8d", 0.1646, 0.5328, 0.2803]], "relaxed_in": "r²SCAN", "starting_structure": "a calculated one from the Materials Project"}, "ground_state": {"method": "r²SCAN", "program": "dft", "energy_above_hull_meV_per_atom": 63, "magnetic_order": "none"}, "notes_on_the_results": {"notes": ["Without the coupling, neither edge is a threefold level that lies clear of the other bands, so no split-off energy is given.", "The remaining notes are on the crystal's structure and ground state.", "The crystal lies 63 meV per atom above another structure of this formula, a measured one (COD 9007627) in space group R-3."]}, "run_times": {"this_property": ["r²SCAN+SOC single point with band energies (28 atoms, 36 k-points, with a search for the band edges over many further k-points): 21 s on 16 vCPUs (Intel Xeon)."]}}